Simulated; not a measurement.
{"formula": "CdIn4As4Se", "space_group": "R3m", "property": "surface energy and band edges", "of": {"face": "(1 0 -1 1)", "terminations": ["half a plane of In, with Se at 0.56 Å beneath it as cut", "half a plane of In, with As at 0.19 Å and Cd at 0.75 Å beneath it as cut"]}, "method": {"name": "r²SCAN+rVV10 on a slab", "program": "dft"}, "notes": ["The cut leaves half of one plane on each side, and a face that ends in a whole plane can have very different values.", "The cut breaks 6.6 In–As (2.62 to 2.65 Å) and 2.6 Cd–Se (2.68 Å) bonds per nm², for the two new faces together.", "The slab's two sides differ, so its energy and stress are their means, and any pair of numbers is in the order of the terminations.", "The slab is bare and stoichiometric. A learned potential (PET-OMat) chose its cut."], "caution": "Some of these results are doubtful; see the notes after them.", "values": {"mean_surface_energy_J_per_m2": null, "ionisation_energy_eV": null, "electron_affinity_eV": null}, "structure": {"cell": {"a": 4.299, "c": 52.852}, "sites": [["Cd", "3a", 0, 0, 0], ["In", "3a", 0, 0, 0.1983], ["In", "3a", 0, 0, 0.3986], ["In", "3a", 0, 0, 0.5978], ["In", "3a", 0, 0, 0.7984], ["As", "3a", 0, 0, 0.049], ["As", "3a", 0, 0, 0.2484], ["As", "3a", 0, 0, 0.4488], ["As", "3a", 0, 0, 0.8486], ["Se", "3a", 0, 0, 0.6474]], "relaxed_in": "r²SCAN+rVV10", "starting_structure": "a calculated one, made by putting other elements into a structure from the Materials Project or the Crystallography Open Database and relaxing it with the learned potential PET-OMat", "slab": {"atoms": 100, "thickness_A": 18.6, "surface_cell": {"a": 8.6, "b": 17.79, "gamma": 96.9}}}, "ground_state": {"method": "r²SCAN+rVV10", "program": "dft", "energy_above_hull_meV_per_atom": 8, "magnetic_order": "none"}, "notes_on_the_results": {"notes": ["As cut, the slab seems to have an electric field inside, from a polar cut or from charge that passes between its sides, and it wasn't relaxed. Another termination of this face needn't have one. Such a field tilts a slab's levels, and makes its energy depend on its thickness. So its figures are unreliable, and none is given as a value.", "The remaining notes are on the crystal's structure and ground state.", "In r²SCAN+rVV10, a gap as narrow as this crystal's is often half the real one, or less."], "on_the_method": {"known_error": "None applies, since it gives no value."}}, "run_times": {"this_property": ["The learned potential PET-OMat, first guess at the structure, which DFT may not use (10 atoms): 8 s on 4 vCPUs (AMD EPYC).", "The learned potential PET-OMat, screening and relaxations of candidate slabs, 4 runs (at most 128 atoms): from 54 s (1 face) to 5.0 min (14 faces) on 16 vCPUs, summing to 8.4 min.", "r²SCAN+rVV10 relaxation in a fixed cell, 4 runs (6 k-points, cell with vacuum): from 74 s (50 atoms, 4 steps) to 2.7 min (80 atoms, 6 steps) on 16 vCPUs (AMD EPYC), summing to 7.9 min.", "r²SCAN+rVV10 single point, 3 runs: from 24 s (10 atoms, 128 k-points) to 2.1 min (50 atoms, 8 k-points, cell with vacuum) on 4 vCPUs, summing to 3.3 min.", "r²SCAN+rVV10 single point, 20 runs: from 18 s (10 atoms, 112 k-points) to 15 min (100 atoms, 28 k-points, cell with vacuum) on 16 vCPUs, summing to 70 min.", "r²SCAN+rVV10 single point with band energies, 2 runs (80 atoms, cell with vacuum): 4.5 min (7 k-points, bands at 15 k-points) and 6.0 min (8 k-points, bands at 17 k-points) on 16 vCPUs (AMD EPYC).", "r²SCAN+rVV10 single point with band energies, 2 runs (10 atoms, bands at 1 k-point): 11 s (100 k-points) and 14 s (64 k-points) on 4 vCPUs (AMD EPYC).", "HSE06 single point (10 atoms, 64 k-points): 30 s on 16 vCPUs (AMD EPYC).", "HSE06 single point with band energies (10 atoms, 64 k-points, bands at 3 k-points): 44 s on 16 vCPUs (AMD EPYC).", "HSE06 single point (50 atoms, 3 k-points, cell with vacuum): 37 min on 16 vCPUs (AMD EPYC).", "HSE06 single point (50 atoms, 4 k-points, cell with vacuum): 49 min on 32 vCPUs (AMD EPYC).", "Together these used 62 vCPU-hours.", "These runs were for 6 cuts of its faces together."]}}